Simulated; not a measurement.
{"material": "LaSi2", "space_group": "I4_1/amd (141)", "method": "Plane-wave PAW DFT in our DFT code, on a perfect, fully ordered crystal, which may really be disordered, or stable only at another pressure or temperature. The main method, r²SCAN, relaxed it at 0 K within its space group, and searched its primitive cell for a lower electronic or magnetic state. Its Fermi surface is in r²SCAN, PBEsol, LAK (the meta-GGA of Lebeda, Aschebrock and Kümmel), HSE06 and r²SCAN with spin–orbit coupling, all from that structure and any moments, with no further search. Spin–orbit coupling is left out unless it's named. The interpolated bands were cut into sheets at a row of energies, for a thermal mean at 295 K, and Chambers's formula was summed over the electrons' semiclassical orbits on them, without magnetic breakdown. Except in any section on phonons, the scattering isn't calculated. Every state is assumed to have either the same mean free path λ or the same relaxation time, whose size then cancels from the weak-field Hall coefficient. In r²SCAN, PBEsol, LAK, HSE06 and r²SCAN with spin–orbit coupling the sheets are the program's coarser ones, since the run with the usual ones failed. The Hall tensors for assumed scattering in r²SCAN, PBEsol, LAK, HSE06 and r²SCAN with spin–orbit coupling, at 295 K, and any bands' parts of them, come instead from further runs, in which our own code summed the weak-field limit of Chambers's formula over the sheets' triangles, with no orbits. Those sheets were cut at the usual accuracy, though in r²SCAN, PBEsol, LAK, HSE06 and r²SCAN with spin–orbit coupling without the program's optional refinement.", "definitions": "The Hall tensor R is that of E = (R B) × J, and is negative for electrons. Its mean is a third of its trace. The Hall density is 1/|eR|, from that mean, and counts the carriers only for a single round pocket. ρλ is the resistivity times an equal path, and its mean is that of the mean conductivity. The Hall mobility is the size of the mean R over the mean resistivity, so in an anisotropic metal it mixes directions. It's left out where the anisotropy is extreme, or puts it above the mobility for every choice of axes. The ballistic conductance is per area of the named plane. x lies along a, y in the plane of a and b, and z at right angles to both.", "tests": "Our tests, as shares of a Hall tensor's largest component (or of 0.5e-10 m³/C, if that is more), for assumed scattering: in the main method, finer meshes and sheets moved about 4,000 metals' tensors at 0 K by a median 0.3%, about one in 100 by over 10%, and the worst by 56%. Our own sum over the triangles stands in for the orbits where the usual sheets failed, where ρλ differs over tenfold between directions, or where the tensors at 0 and 295 K lie very far apart. In PBEsol, VASP with BoltzTraP2 repeated 131 cells of up to 8 atoms within a median 2.5% for equal paths and 5% for equal times, though a tenth were over about 20% off, and the worst 73%. The finer settings moved the mean transverse magnetoresistance at 100 T nm by a median 0.3% of itself and up to 20%, where it's over 0.001%. HSE06's k-mesh is twice as coarse as the others', and neither it nor the phonons' meshes were tested.", "lab_check": "Our Hall coefficients missed their lab check, which was fixed beforehand for equal paths. In 15 nonmagnetic compounds at room temperature, two of them silicides and none an aluminide, the main method's differed from the measured ones by a median 59%, with one sign wrong, and 5 of 14 elements' signs were wrong too. For equal times the compounds' differed by 57%, with no sign wrong. With the phonons' own scattering they differed by 39%, with no sign wrong, in the 14 that gave a value. Most of the measurements are of films or were read off figures, and three doubtful ones were left out. Other studies of three of our worst misses, which we looked for only afterwards, differ from those used by up to tenfold and lie nearer to ours, so these figures may overstate our errors up to twofold.", "series": ["Crystals in I4_1/amd with 4 Si and 2 X in the primitive cell: Hall coefficients"], "doubts": ["Some of these results are doubtful; see the notes after them."], "with_the_phonons'_scattering": "Its phonons weren't calculated, so its stability is unchecked too.", "Hall_coefficient_at_295_K_for_assumed_scattering_1e-10_m3_C": {"r²SCAN": {"equal_mean_free_paths": {"field along a": -3.14, "field along c": 2.13, "mean": -1.38}, "equal_relaxation_times": {"field along a": -2.57, "field along c": 1.01, "mean": -1.37}}, "PBEsol": {"equal_mean_free_paths": {"field along a": -3.12, "field along c": 1.99, "mean": -1.42}, "equal_relaxation_times": {"field along a": -2.82, "field along c": 0.803, "mean": -1.61}}, "LAK": {"equal_mean_free_paths": {"field along a": -2.46, "field along c": 2.04, "mean": -0.959}, "equal_relaxation_times": {"field along a": -1.99, "field along c": 1.06, "mean": -0.973}}, "HSE06": {"equal_mean_free_paths": {"field along a": -2.39, "field along c": 2.16, "mean": -0.869}, "equal_relaxation_times": {"field along a": -2.02, "field along c": 1.17, "mean": -0.96}}, "r²SCAN with spin–orbit coupling": {"equal_mean_free_paths": {"field along a": -3.09, "field along c": 2.11, "mean": -1.36}, "equal_relaxation_times": {"field along a": -2.52, "field along c": 0.989, "mean": -1.35}}}, "its_mean_for_equal_paths": {"sign": "All 5 methods with a value have it negative, though they share that assumption.", "range_across_methods_1e-10_m3_C": 0.551, "as_percent_of_their_mean_size": 46.0}, "from_that_mean": {"r²SCAN": {"sign": "as of electrons", "Hall_density_1e22_per_cm3": 4.51, "Hall_density_per_atom": 0.986, "Hall_mobility_for_each_nm_of_path_cm2_V_s": 0.965}, "PBEsol": {"sign": "as of electrons", "Hall_density_1e22_per_cm3": 4.4, "Hall_density_per_atom": 0.963, "Hall_mobility_for_each_nm_of_path_cm2_V_s": 1.02}, "LAK": {"sign": "as of electrons", "Hall_density_1e22_per_cm3": 6.51, "Hall_density_per_atom": 1.42, "Hall_mobility_for_each_nm_of_path_cm2_V_s": 0.654}, "HSE06": {"sign": "as of electrons", "Hall_density_1e22_per_cm3": 7.18, "Hall_density_per_atom": 1.57, "Hall_mobility_for_each_nm_of_path_cm2_V_s": 0.59}, "r²SCAN with spin–orbit coupling": {"sign": "as of electrons", "Hall_density_1e22_per_cm3": 4.59, "Hall_density_per_atom": 1.0, "Hall_mobility_for_each_nm_of_path_cm2_V_s": 0.946}}, "by_band_in_r²SCAN_for_equal_paths": {"about": "The bands near the Fermi level, upwards in energy, but for those with next to no part. Two that a screw axis sticks together on a face of the zone count as one.", "bands": [{"percent_of_the_conductivity": 35.2, "part_of_the_mean_Hall_coefficient_1e-10_m3_C": 1.78}, {"percent_of_the_conductivity": 62.2, "part_of_the_mean_Hall_coefficient_1e-10_m3_C": -2.16}, {"percent_of_the_conductivity": 2.6, "part_of_the_mean_Hall_coefficient_1e-10_m3_C": -1.0}]}, "magnetoresistance": {"about": "The rise of the resistivity in a field, in % and to no finer than 0.001, for equal paths. It depends only on the field times the path. A mean is over fields and currents along x, y and z. These values have no lab check.", "transverse_mean": {"r²SCAN": {"100 T nm": 2.1, "1000 T nm": 41.0}, "PBEsol": {"100 T nm": 2.3, "1000 T nm": 45.0}, "LAK": {"100 T nm": 2.0, "1000 T nm": 38.0}, "HSE06": {"100 T nm": 2.0, "1000 T nm": 39.0}, "r²SCAN with spin–orbit coupling": {"100 T nm": 2.1, "1000 T nm": 41.0}}, "longitudinal_mean": {"r²SCAN": {"100 T nm": 1.3, "1000 T nm": 25.0}, "PBEsol": {"100 T nm": 1.3, "1000 T nm": 25.0}, "LAK": {"100 T nm": 1.2, "1000 T nm": 24.0}, "HSE06": {"100 T nm": 1.1, "1000 T nm": 21.0}, "r²SCAN with spin–orbit coupling": {"100 T nm": 1.3, "1000 T nm": 25.0}}, "in_r²SCAN_at_100_T_nm": {"field along x": {"current along x": 1.1, "current along y": 1.4, "current along z": 3.5}, "field along y": {"current along x": 1.4, "current along y": 1.1, "current along z": 3.5}, "field along z": {"current along x": 1.5, "current along y": 1.5, "current along z": 1.6}}}, "Fermi_surface": {"r²SCAN": {"rho_lambda_1e-16_ohm_m2": {"along a": 13.9, "along c": 15.3, "mean": 14.3}, "mean_speed_1e5_m_s": 7.24, "ballistic_conductance_1e15_S_m2": {"(001)": 0.498, "(100)": 0.533, "(110)": 0.539, "(101)": 0.522, "(111)": 0.538}}, "PBEsol": {"rho_lambda_1e-16_ohm_m2": {"along a": 13.4, "along c": 14.8, "mean": 13.9}, "mean_speed_1e5_m_s": 6.68, "ballistic_conductance_1e15_S_m2": {"(001)": 0.514, "(100)": 0.551, "(110)": 0.557, "(101)": 0.541, "(111)": 0.556}}, "LAK": {"rho_lambda_1e-16_ohm_m2": {"along a": 14.1, "along c": 15.9, "mean": 14.7}, "mean_speed_1e5_m_s": 7.64, "ballistic_conductance_1e15_S_m2": {"(001)": 0.48, "(100)": 0.522, "(110)": 0.528, "(101)": 0.511, "(111)": 0.527}}, "HSE06": {"rho_lambda_1e-16_ohm_m2": {"along a": 13.8, "along c": 17.0, "mean": 14.7}, "mean_speed_1e5_m_s": 8.44, "ballistic_conductance_1e15_S_m2": {"(001)": 0.46, "(100)": 0.526, "(110)": 0.538, "(101)": 0.514, "(111)": 0.534}}, "r²SCAN with spin–orbit coupling": {"rho_lambda_1e-16_ohm_m2": {"along a": 13.9, "along c": 15.4, "mean": 14.4}, "mean_speed_1e5_m_s": 7.23, "ballistic_conductance_1e15_S_m2": {"(001)": 0.495, "(100)": 0.532, "(110)": 0.538, "(101)": 0.521, "(111)": 0.537}}}, "at_0_K": {"Hall_coefficient_1e-10_m3_C": {"r²SCAN": {"equal_mean_free_paths": {"field along a": -3.52, "field along c": 2.27, "mean": -1.59}, "equal_relaxation_times": {"field along a": -2.67, "field along c": 1.05, "mean": -1.43}}}, "largest_change_of_a_component_with_finer_meshes_and_sheets_in_r²SCAN": {"equal_mean_free_paths": {"1e-10_m3_C": 0.007, "percent_of_the_largest_component": 0.2}, "equal_relaxation_times": {"1e-10_m3_C": 0.005, "percent_of_the_largest_component": 0.2}}}, "copper_calculated_likewise": {"Hall_coefficient_at_295_K_1e-10_m3_C": {"with_the_phonons'_scattering": {"r²SCAN": -0.399, "PBEsol": -0.389, "RPBE": -0.477}, "equal_mean_free_paths": {"r²SCAN": -0.357, "PBEsol": -0.358, "LAK": -0.35, "HSE06": -0.375}, "equal_relaxation_times": {"r²SCAN": -0.452, "PBEsol": -0.453, "LAK": -0.444, "HSE06": -0.472}}, "transverse_magnetoresistance_at_100_T_nm_percent": {"r²SCAN": 0.027, "PBEsol": 0.027, "LAK": 0.027, "HSE06": 0.028}}, "structure_in_r²SCAN": {"conventional_cell": {"lengths_A": [4.3764, 4.3764, 13.6957], "angles_deg": [90.0, 90.0, 90.0]}, "primitive_vectors_A": [[-2.1882, 2.1882, 6.8479], [2.1882, -2.1882, 6.8479], [2.1882, 2.1882, -6.8479]], "fractional_sites": [["La", 0.5, 0.5, 0.0], ["La", 0.25, 0.75, 0.5], ["Si", 0.8352, 0.3352, 0.5], ["Si", 0.0852, 0.0852, 0.0], ["Si", 0.6648, 0.1648, 0.5], ["Si", 0.9148, 0.9148, 0.0]]}, "notes_on_the_results": {"doubts": ["In HSE06 the program warned of a possible lower state, with a gap or unpaired spins, though true metals can get that warning too. None was searched for."]}, "run_times": ["r²SCAN relaxation of the crystal, with a search for lower electronic states, in our DFT code (6 atoms): 569 s on 16 vCPUs (AMD EPYC).", "r²SCAN Fermi sheets at 295 K, with their orbits in a magnetic field, in our DFT code, in which at least one calculation stopped for want of memory: 117 s on 16 vCPUs (Intel Xeon).", "r²SCAN Fermi sheets at 295 K, with their orbits in a magnetic field, in our DFT code (6 atoms): 107 s on 16 vCPUs (Intel Xeon).", "r²SCAN Fermi sheets at 0 K, with their orbits in a magnetic field, in our DFT code, 2 runs (6 atoms): 60 to 76 s each on 16 vCPUs (AMD EPYC, Intel Xeon).", "PBEsol Fermi sheets at 295 K, with their orbits in a magnetic field, in our DFT code, in which at least one calculation stopped for want of memory: 75 s on 16 vCPUs (AMD EPYC).", "PBEsol Fermi sheets at 295 K, with their orbits in a magnetic field, in our DFT code (6 atoms): 70 s on 16 vCPUs (Intel Xeon).", "LAK Fermi sheets at 295 K, with their orbits in a magnetic field, in our DFT code, in which at least one calculation stopped for want of memory: 89 s on 16 vCPUs (Intel Xeon).", "LAK Fermi sheets at 295 K, with their orbits in a magnetic field, in our DFT code (6 atoms): 47 s on 16 vCPUs (AMD EPYC).", "HSE06 Fermi sheets at 295 K, with their orbits in a magnetic field, in our DFT code, in which at least one calculation stopped for want of memory: 73 s on 16 vCPUs (AMD EPYC).", "HSE06 Fermi sheets at 295 K, with their orbits in a magnetic field, in our DFT code (6 atoms): 59 s on 16 vCPUs (AMD EPYC).", "r²SCAN with spin–orbit coupling Fermi sheets at 295 K, with their orbits in a magnetic field, in our DFT code, in which at least one calculation stopped for want of memory: 380 s on 16 vCPUs (Intel Xeon).", "r²SCAN with spin–orbit coupling Fermi sheets at 295 K, with their orbits in a magnetic field, in our DFT code (6 atoms): 112 s on 16 vCPUs (Intel Xeon).", "r²SCAN Fermi sheets at 295 K, for the sum over their triangles, in our DFT code (6 atoms): 128 s on 16 vCPUs (Intel Xeon).", "PBEsol Fermi sheets at 295 K, for the sum over their triangles, in our DFT code (6 atoms): 109 s on 16 vCPUs (Intel Xeon).", "LAK Fermi sheets at 295 K, for the sum over their triangles, in our DFT code (6 atoms): 206 s on 16 vCPUs (Intel Xeon).", "HSE06 Fermi sheets at 295 K, for the sum over their triangles, in our DFT code (6 atoms): 238 s on 16 vCPUs (Intel Xeon).", "r²SCAN with spin–orbit coupling Fermi sheets at 295 K, for the sum over their triangles, in our DFT code, in which at least one calculation stopped for want of memory: 239 s on 16 vCPUs (Intel Xeon).", "r²SCAN with spin–orbit coupling Fermi sheets at 295 K, for the sum over their triangles, in our DFT code (6 atoms): 86 s on 32 vCPUs (AMD EPYC)."]}